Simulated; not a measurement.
{"series": "Films of CuGa2 (space group P4/mmm) with diffuse faces", "what_changes": "the face and the current's direction", "about": "These values are gathered from the members' own records, and the series may have further members that aren't given here. A pair of members is compared in the methods that have both. The methods disagree on it if two put it in opposite orders, each by more than any stated margin, and it's otherwise too close to tell if one is within that margin. Signs are counted likewise. A percentage is null where the mean size is within the margin. Agreement between methods doesn't show that they're right.", "quantities": [{"quantity": "the resistivity at 10 nm and 295 K, in µΩ cm", "methods_and_checks": ["Plane-wave PAW DFT, on perfect crystals, each at its functional's own 0 K lattice. Each film or square line is a flawless single crystal at 295 K, with the bulk's bands, and with walls that are assumed to scatter every electron diffusely. Grain boundaries, liners, surface states and confinement are left out, so the narrowest widths only show that model's limit. It's solved in the relaxation-time approximation, in which each state takes the transport time of the nearest patch of the Fermi surface in the bulk's full Boltzmann solution for scattering by phonons. A mean is over 192 evenly spread orientations, as for long grains in series. This model passed its lab check on elemental metals' films. With diffuse faces the main method differed from 16 measured rises in resistivity of thin single-crystal films, of 6 elemental metals and nearly all from one laboratory, by 39% on average (12 too low), where our limit for passing is 50%, and gave about half of the one magnet's. It differed from 12 less certain values by a factor of 1.5 on average. An earlier study of this model missed a stricter limit on more films. Lines are unchecked. No compound has a firm check. The indices count a conventional cell whose a, b and c are 2.82, 2.82 and 5.74 Å."], "members": [{"member": "(001), with the current along [100]", "r²SCAN": 9.35, "PBEsol": 9.21, "RPBE": 11.5}, {"member": "(001), with the current at right angles to [100]", "r²SCAN": 9.35, "PBEsol": 9.21, "RPBE": 11.5}, {"member": "(100), with the current along [010]", "r²SCAN": 9.79, "PBEsol": 9.65, "RPBE": 11.9}, {"member": "(100), with the current at right angles to [010]", "r²SCAN": 15.8, "PBEsol": 14.2, "RPBE": 14.9}, {"member": "(110), with the current along [1-10]", "r²SCAN": 12.0, "PBEsol": 11.7, "RPBE": 14.2}, {"member": "(110), with the current at right angles to [1-10]", "r²SCAN": 15.1, "PBEsol": 13.7, "RPBE": 14.6}, {"member": "(101), with the current along [010]", "r²SCAN": 9.54, "PBEsol": 9.4, "RPBE": 11.7}, {"member": "(101), with the current at right angles to [010]", "r²SCAN": 15.0, "PBEsol": 13.9, "RPBE": 15.4}, {"member": "(111), with the current along [1-10]", "r²SCAN": 11.9, "PBEsol": 11.7, "RPBE": 14.2}, {"member": "(111), with the current at right angles to [1-10]", "r²SCAN": 15.4, "PBEsol": 14.2, "RPBE": 15.3}], "agreement": {"margin": 0.1, "all methods": {"on_each_member's_sign": {"agree": 10, "disagree": 0}, "on_each_pair's_order": {"agree": 39, "disagree": 2, "too_close_to_tell": 4}}, "PBEsol against r²SCAN": {"on_each_member's_sign": {"agree": 10, "disagree": 0}, "on_each_pair's_order": {"agree": 41, "disagree": 0, "too_close_to_tell": 4}, "mean_difference": -0.636, "mean_absolute_difference_as_percent_of_the_mean_size": 5.2, "mean_absolute_difference_in_changes_between_members_as_percent_of_their_mean_size": 21.0}, "RPBE against r²SCAN": {"on_each_member's_sign": {"agree": 10, "disagree": 0}, "on_each_pair's_order": {"agree": 39, "disagree": 2, "too_close_to_tell": 4}, "mean_difference": 1.2, "mean_absolute_difference_as_percent_of_the_mean_size": 12.1, "mean_absolute_difference_in_changes_between_members_as_percent_of_their_mean_size": 44.7}}}]}